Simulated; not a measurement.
{"formula": "La2W2O9", "space_group": "P-1", "property": "core-level shift in X-ray photoemission", "of": {"line": "W 4f", "reference": "tungsten, in space group 229"}, "method": {"name": "r²SCAN without spin–orbit coupling, with a core electron taken out of one atom in a supercell of 52 atoms, and the valence electrons relaxed (ΔSCF). Our own script subtracts the reference crystal's result", "program": "VASP 6.6.1, with our DFT code and pydefect 0.10.1 for a charged supercell's images", "known_error": "In our tests on 16 lines of oxides with a gap, 11 shifts were 0.4 to 1.5 eV above the measured ones, by 1.1 on average, and the others, which were Ti's and those of the narrow-gap Bi₂O₂Se, were up to 0.8 below them."}, "notes": ["The hole leaves the supercell charged. The screening part includes a correction of +0.51 eV for its periodic images, with the electrons' permittivity of 4.2 to 4.9 that our DFT code gives in r²SCAN.", "Counted from the valence band's top, as the known error's measurements of such crystals are too, a shift tells as much of that top as of the atom's charge. Counted from the Fermi level, as most spectra are, the line would lie higher by up to that top's real distance from the conduction band. The top is r²SCAN's, whose error differs between kinds of state, so a small shift between two crystals with unlike tops may be the functional's.", "The sites of W are numbered as the structure lists them, and a value without a site is the mean over its atoms.", "A positive shift is a higher binding energy than the reference's. The initial-state part is from the level's depth in the ground state, and the screening part is positive where the hole is screened less well than in the reference. Satellites, vibrations and surfaces are left out.", "The level's depth is from the crystal's own cell, and the screening part from two runs of the supercell with the same settings, with the hole and without. There the hole's atom is a species of its own, and the others may have softer PAW files.", "The reference was calculated at its measured structure.", "The remaining notes are on the crystal's structure and ground state.", "In a wide-gap oxide of Ti, V, Nb, Ta, Mo or W, the gap in r²SCAN is typically 0 to 15% below the measured edge of absorption, by our tests."], "structure": {"cell": {"a": 7.048, "b": 7.292, "c": 7.304, "alpha": 70.42, "beta": 83.41, "gamma": 84.98}, "sites": [["La", "2i", 0.124, 0.4123, 0.2708], ["La", "2i", 0.3427, 0.8486, 0.742], ["W", "2i", 0.2219, 0.9385, 0.2711], ["W", "2i", 0.3435, 0.3543, 0.7971], ["O", "2i", 0.0091, 0.0955, 0.2288], ["O", "2i", 0.1581, 0.7459, 0.4909], ["O", "2i", 0.1545, 0.354, 0.65], ["O", "2i", 0.1818, 0.5282, 0.9038], ["O", "2i", 0.2275, 0.8181, 0.0887], ["O", "2i", 0.3127, 0.0899, 0.4166], ["O", "2i", 0.3564, 0.1973, 0.0544], ["O", "2i", 0.4786, 0.4649, 0.292], ["O", "2i", 0.4873, 0.1542, 0.7233]], "relaxed_in": "r²SCAN", "starting_structure": "a measured one from the Crystallography Open Database"}, "values": {"binding_energy_from_the_valence_band_top_eV": 32.88, "binding_energy_shift_eV": 1.48, "initial_state_part_eV": -0.13, "screening_part_eV": 1.61, "binding_energy_from_the_valence_band_top_by_site_eV": {"W1": 32.77, "W2": 32.98}, "binding_energy_shift_by_site_eV": {"W1": 1.37, "W2": 1.58}, "initial_state_part_by_site_eV": {"W1": -0.24, "W2": -0.02}, "screening_part_by_site_eV": {"W1": 1.62, "W2": 1.61}, "counted_from": "the valence band's top", "reference_counted_from": "the Fermi level"}, "ground_state": {"method": "r²SCAN", "program": "our DFT code", "energy_above_hull_meV_per_atom": 0, "magnetic_order": "none"}, "run_times": {"this_property": ["Our DFT code, r²SCAN DFPT permittivity and Born charges with their ground state (26 atoms, 36 k-points, further k-points of its own for the field's response): 4 s on one H100 GPU.", "pydefect, image-charge correction: 2 s on 4 vCPUs (Intel Xeon).", "Its runs, timed or not, include those on its reference."]}}